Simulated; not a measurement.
{"title": "AsH₂* + H* → AsH* + H₂(g), at two bonded surface atoms (In–AsH₂ and As–H) on InAs(110)", "sort": "elimination from an adsorbed fragment", "process": "epitaxy on InAs from the vapour, or its doping, pretreatment or contamination", "equation": "AsH₂* + H* → AsH* + H₂(g)", "surface": "InAs(110): unreconstructed, and the face of cleavage rather than the usual one of growth. It is clean but for the reacting site. The site is two bonded surface atoms (In and As), of which the first bears AsH₂ and the second H. In the equation, * marks a group on the surface.", "series": [{"series": "elimination from an adsorbed fragment, as the crystal changes (reaction: AsH₂* + H* → AsH* + H₂(g); face: (110); cover of the other sites: none; site: two bonded surface atoms)", "what_changes": "the crystal", "here": "InAs, at two bonded surface atoms (In–AsH₂ and As–H)"}, {"series": "elimination from an adsorbed fragment, as the reaction changes (crystal: InAs; face: (110); cover of the other sites: none; site: two bonded surface atoms)", "what_changes": "the reaction", "here": "AsH₂* + H* → AsH* + H₂(g), at two bonded surface atoms (In–AsH₂ and As–H)"}], "method": {"slab": "The slab has 5 atomic layers, and was built at the bulk's r²SCAN+rVV10 lattice constants. Its lowest layer is held, as is the underside's ending of H. The top's reconstruction and cover were chosen, and weren't tested against others. For this record DFT relaxed all but the 24 held atoms of the slab's 76 (In₃₀As₃₁H₁₅), in a periodic cell of 12.90 by 12.17 Å at 90° (1.57 nm²) that is 25 Å high.", "dft": "Plane-wave PAW DFT in our DFT code, with a cutoff of 510 eV (around which the plane waves fade out), a 2×2 mesh of k-points shifted from Γ by 0.5 and 0.5 of a step, Gaussian smearing of 0.02 eV and a dipole correction. Each gas is one molecule in a box, at the same cutoff. Structures were converged on r²SCAN+rVV10's own forces, to 0.03 eV/Å unless a doubt says otherwise, by our optimiser, in which a learned potential only chooses the next point. Each energy is then a single point with a search for lower electronic states, magnetic ones included. The values in HSE06-D3(BJ), rev-vdW-DF2, RPBE and ωB97M-V are such single points on r²SCAN+rVV10's structures, and not those methods' own minima or saddles. RPBE has no dispersion term, so can put a state that dispersion binds, as it does a large adsorbed molecule, far too high.", "search": "Paths were searched with the potential PET-MAD (PET-MAD-S 1.6, learned from r²SCAN without spin), with D3(BJ) added. From 4 choices of reacting atoms it relaxed 284 poses with the bonds half made, tried to climb from 6 of them to saddles, and drove the bonds from 30 other starts, and found 15 paths, repeats included. The choices were of these sorts: the group's H leaves with the other site's H; the group's H leaves with the other site's H, and its As atom bonds to that site. 3 of the lowest paths were then tried in DFT. The record gives one that runs downhill from the gas if there is one, and otherwise the lowest, preferring those without side reactions. Each saddle has a negative curvature in DFT, and was followed down on both sides. A lower path, or another reaction altogether, may exist.", "zero_point_terms": "They are harmonic, from the vibrations of 8 atoms at and around the reacting bonds, with all the others held. Each is for r²SCAN+rVV10's own states, and needn't suit a method whose value is between others. "}, "known_errors": ["This sort of step hasn't been checked against measurements. Where 17 of our saddles' energies from the gas were set against experiments, mostly for small molecules on silicon and metals, r²SCAN+rVV10 was off by 0.38 eV on average (70% of their mean size), and too low in 16. On the same structures the error was 0.30 eV (55%) in rev-vdW-DF2, 0.28 eV (51%) in RPBE.", "In 94 random steps of this kind, a second search with two to four times the tries found a path more than 0.1 eV lower, or one with no barrier, in 6, where barriers averaged 1.0 eV. Six slower ones hadn't ended, and neither search can find a mechanism that wasn't among its routes.", "On our structures, mostly of non-metals, VASP's single points repeated 133 of r²SCAN+rVV10's barriers to 0.008 eV on average (1% of their mean size), and 159 reaction energies to 0.012 eV (1%). A finer k-mesh moved such values by under 0.01 eV on average (under 1%), and by 0.17 eV at most.", "Energies are electronic ones, extrapolated to no smearing, with no zero-point, thermal or entropy terms and no spin–orbit coupling. They hold for this slab and coverage, and the slab's size wasn't varied for this case."], "reacting_bonds": {"site_and_mechanism": "the group's H leaves with the other site's H", "bonds_to_form": ["H76–H73"], "bonds_to_break": ["As74–H76", "As4–H73"]}, "outcome": "One saddle was found on the path.", "values": [{"quantity": "barrier", "definition": "The energy of the saddle less that of the surface before the step.", "eV": {"r²SCAN+rVV10": 1.61, "HSE06-D3(BJ)": 1.72, "rev-vdW-DF2": 1.45, "RPBE": 1.62, "ωB97M-V": 2.17}, "agreement": "The slab's 4 methods with dispersion span 0.72 eV, or 45% of r²SCAN+rVV10's value.", "zero_point_term_to_add_eV": {"r²SCAN+rVV10": -0.07}}, {"quantity": "reverse barrier", "definition": "The energy of the saddle less that of the path's end.", "eV": {"r²SCAN+rVV10": 0.99, "HSE06-D3(BJ)": 1.04, "rev-vdW-DF2": 1.05, "RPBE": 1.2, "ωB97M-V": 1.29}, "agreement": "The slab's 4 methods with dispersion span 0.30 eV, or 30% of r²SCAN+rVV10's value.", "zero_point_term_to_add_eV": {"r²SCAN+rVV10": -0.01}}, {"quantity": "reaction energy", "definition": "The energy of the products apart less that of the surface before the step. It's negative where the step releases energy. The surface after was relaxed from this path's end, and may not be in its lowest form.", "eV": {"r²SCAN+rVV10": 0.67, "HSE06-D3(BJ)": 0.75, "rev-vdW-DF2": 0.45, "RPBE": 0.4, "ωB97M-V": 0.94}, "agreement": "The slab's 4 methods with dispersion agree on the sign, and span 0.49 eV, or 73% of r²SCAN+rVV10's value. RPBE, without dispersion, has the same sign as r²SCAN+rVV10.", "zero_point_term_to_add_eV": {"r²SCAN+rVV10": -0.12}}, {"quantity": "reaction energy to the lowest product found", "definition": "The same equation's energy, to the lowest product of a separate search over sites and conformers, which a learned potential proposed and DFT relaxed. No path to that product was calculated. This case's series take this value. Its route or site, before it relaxed: the group's H leaves with the other site's H, and its As atom bonds to that site. In it As4 is bonded to As74, In7 and In16; As74 is bonded to H75, As4 and In8.", "eV": {"r²SCAN+rVV10": 0.61, "HSE06-D3(BJ)": 0.69, "rev-vdW-DF2": 0.45, "RPBE": 0.38, "ωB97M-V": 0.74}, "agreement": "The slab's 4 methods with dispersion agree on the sign, and span 0.29 eV, or 48% of r²SCAN+rVV10's value. RPBE, without dispersion, has the same sign as r²SCAN+rVV10."}, {"quantity": "reaction energy before anything leaves", "definition": "The energy of the path's end less that of the surface before the step.", "eV": {"r²SCAN+rVV10": 0.62, "HSE06-D3(BJ)": 0.68, "rev-vdW-DF2": 0.4, "RPBE": 0.42, "ωB97M-V": 0.88}, "agreement": "The slab's 4 methods with dispersion agree on the sign, and span 0.48 eV, or 77% of r²SCAN+rVV10's value. RPBE, without dispersion, has the same sign as r²SCAN+rVV10.", "zero_point_term_to_add_eV": {"r²SCAN+rVV10": -0.06}}, {"quantity": "desorption energy of what leaves", "definition": "The energy of the products apart less that of the path's end. It includes the surface's relaxation afterwards, and no barrier to it was searched for.", "eV": {"r²SCAN+rVV10": 0.05, "HSE06-D3(BJ)": 0.07, "rev-vdW-DF2": 0.05, "RPBE": -0.02, "ωB97M-V": 0.07}, "agreement": "The slab's 4 methods with dispersion agree on the sign, and span 0.02 eV.", "zero_point_term_to_add_eV": {"r²SCAN+rVV10": -0.06}}], "rate_constants": {"about": "log₁₀ of rates in s⁻¹ over one saddle at one site, by harmonic transition-state theory. Each takes its method's energies, and r²SCAN+rVV10's quantum vibrations of the atoms that the zero-point terms cover, with those under 50 cm⁻¹ raised to that. The spread is that of the methods with dispersion. It isn't the whole error, since tunnelling, other paths, anharmonic motion and the other atoms' entropy are left out. None is given where a barrier is too low for the theory, or from a molecule that the method binds by under 3kT. They haven't been checked against measurements, and aren't rates of growth or etching.", "tables": [{"of": "From the surface before the step over the saddle.", "rates": [{"celsius": 400, "log10_per_second": {"r²SCAN+rVV10": 0.0, "HSE06-D3(BJ)": -0.8, "rev-vdW-DF2": 1.3, "RPBE": 0.0, "ωB97M-V": -4.1}, "spread_in_decades": 5.4}, {"celsius": 550, "log10_per_second": {"r²SCAN+rVV10": 2.1, "HSE06-D3(BJ)": 1.5, "rev-vdW-DF2": 3.1, "RPBE": 2.1, "ωB97M-V": -1.2}, "spread_in_decades": 4.3}, {"celsius": 700, "log10_per_second": {"r²SCAN+rVV10": 3.6, "HSE06-D3(BJ)": 3.0, "rev-vdW-DF2": 4.4, "RPBE": 3.5, "ωB97M-V": 0.7}, "spread_in_decades": 3.7}]}]}, "states": {"about": "All of these are r²SCAN+rVV10's, unless a key names another method. An atom's number is its place in the cell, and a bonded neighbour is any atom within about 1.3 times the sum of the covalent radii, which at a saddle can be a mere contact. Energies count from the surface before the step, with any arriving gas far away. An imaginary wavenumber is from DFT's curvature along a direction that the optimiser's model gave, so its size is a lower limit. Stiff vibrations are the harmonic ones above 1300 cm⁻¹, of the atoms around the reacting bonds alone. A slab's gap and edges are those of the whole thin slab at its k-points, surface states and underside included, so they aren't the material's own. Those points omit Γ, so they can overstate even the slab's gap, and serve only to compare states. Where a molecule has no bound empty level, its LUMO is a state of its box. The dipole is the whole cell's, and is positive where its positive end is on top.", "in_order": [{"state": "the surface before the step", "is": "a minimum", "energy_eV": 0.0, "lengths_Å": {"H76–H73": 4.93, "As74–H76": 1.52, "As4–H73": 1.51}, "stiff_vibrations_per_cm": [2145, 2160, 2179], "bonded_neighbours_Å": {"As4": "H73 1.51, In7 2.63, In16 2.66, In8 2.76", "H73": "As4 1.51", "As74": "H75 1.52, H76 1.52, In8 2.63", "H76": "As74 1.52"}, "bader_charges_e": {"As4": -0.35, "H73": -0.22, "As74": 0.27, "H76": -0.26}, "gap_eV": {"r²SCAN+rVV10": 1.81, "HSE06-D3(BJ)": 2.16}, "band_edges_from_the_vacuum_eV": {"r²SCAN+rVV10": {"highest_filled": -5.37, "lowest_empty": -3.56}, "HSE06-D3(BJ)": {"highest_filled": -5.54, "lowest_empty": -3.38}}, "dipole_e_Å": 0.09}, {"state": "the path's start", "is": "a minimum", "energy_eV": 0.0, "lengths_Å": {"H76–H73": 4.32, "As74–H76": 1.53, "As4–H73": 1.51}}, {"state": "the saddle", "is": "a saddle", "energy_eV": 1.61, "lengths_Å": {"H76–H73": 0.95, "As74–H76": 1.79, "As4–H73": 1.87}, "angles_deg": {"As74–H76–H73": 129, "As4–H73–H76": 148}, "imaginary_wavenumber_per_cm": 429, "stiff_vibrations_per_cm": [1497, 2118], "bonded_neighbours_Å": {"As4": "H73 1.87, In7 2.60, In16 2.63, In8 2.67", "H73": "H76 0.95, As4 1.87", "As74": "H75 1.52, H76 1.79, In8 2.75", "H76": "H73 0.95, As74 1.79"}, "bader_charges_e": {"As4": -0.68, "H73": 0.06, "As74": 0.21, "H76": -0.16}, "gap_eV": {"r²SCAN+rVV10": 1.49, "HSE06-D3(BJ)": 1.84}, "dipole_e_Å": 0.13}, {"state": "the path's end", "is": "a minimum", "energy_eV": 0.62, "lengths_Å": {"H76–H73": 0.74, "As74–H76": 3.08, "As4–H73": 3.3}, "stiff_vibrations_per_cm": [2108, 4369], "bonded_neighbours_Å": {"As4": "In7 2.59, In16 2.61, In8 2.67", "H73": "H76 0.74", "As74": "H75 1.53, As10 2.50, In8 2.85", "H76": "H73 0.74"}, "bader_charges_e": {"As4": -0.69, "H73": 0.0, "As74": 0.09, "H76": -0.01}, "gap_eV": {"r²SCAN+rVV10": 1.43, "HSE06-D3(BJ)": 1.79}, "dipole_e_Å": 0.08, "other_bonds_since_the_reactants": "As10–As74 formed"}, {"state": "the surface after the step", "is": "a minimum", "stiff_vibrations_per_cm": [2102], "bonded_neighbours_Å": {"As4": "In7 2.59, In16 2.61, In8 2.67", "As74": "H75 1.53, As10 2.50, In8 2.85"}, "bader_charges_e": {"As4": -0.69, "As74": 0.08}, "gap_eV": {"r²SCAN+rVV10": 1.4, "HSE06-D3(BJ)": 1.77}, "band_edges_from_the_vacuum_eV": {"r²SCAN+rVV10": {"highest_filled": -5.3, "lowest_empty": -3.89}, "HSE06-D3(BJ)": {"highest_filled": -5.46, "lowest_empty": -3.69}}, "dipole_e_Å": 0.06, "other_bonds_since_the_reactants": "As10–As74 formed"}, {"state": "the leaving gas", "is": "a molecule of H₂", "lengths_Å": {"H76–H73": 0.74}, "stiff_vibrations_per_cm": [4430], "bonded_neighbours_Å": {"H73": "H76 0.74", "H76": "H73 0.74"}, "bader_charges_e": {"H73": 0.0, "H76": 0.0}, "homo_lumo_gap_eV": {"r²SCAN+rVV10": 10.91, "HSE06-D3(BJ)": 11.48}}]}, "structures": {"about": "Positions in Å of the reacting groups and the atoms that hold them, with the vacuum along +z. The slab is periodic in its plane, so two bonded atoms may be printed a cell apart. The minima and saddles are r²SCAN+rVV10's.", "the path's start": "As4 2.21 4.61 15.83; In7 -0.19 5.63 15.52; In8 4.54 6.05 16.16; As10 2.15 10.32 16.29; In16 2.16 2.89 13.81; H73 2.01 3.66 17.00; As74 4.14 7.61 18.24; H75 2.67 7.22 18.24; H76 4.48 6.46 19.18", "the saddle": "As4 2.18 4.40 16.02; In7 -0.08 5.58 15.51; In8 4.22 6.12 15.86; As10 2.27 10.26 16.25; In16 2.13 2.79 13.93; H73 2.31 5.17 17.72; As74 2.85 7.61 17.72; H75 1.64 7.35 16.84; H76 2.50 5.93 18.25", "the path's end": "As4 2.13 4.33 16.31; In7 -0.05 5.53 15.61; In8 3.99 6.22 15.96; As10 2.36 10.26 15.96; In16 2.16 3.02 14.06; H73 2.97 5.54 19.27; As74 2.95 8.39 17.49; H75 1.57 7.76 17.34; H76 3.07 6.18 19.64"}, "run_times": ["relaxations with the learned potential PET-MAD and D3(BJ) (76 atoms): 22 s on 8 vCPUs (Intel Xeon).", "search for the step's paths with the learned potential PET-MAD and D3(BJ) (76 atoms): 2,245 s on 16 vCPUs (AMD EPYC).", "r²SCAN+rVV10 relaxation in our DFT code, with the learned potential PET-MAD choosing the steps, 5 runs (74 to 76 atoms): 62 to 178 s each on 16 vCPUs (AMD EPYC).", "r²SCAN+rVV10 single point in our DFT code, with a search for lower electronic states, 10 runs (74 to 76 atoms): 129 to 496 s each on 16 vCPUs (AMD EPYC, Intel Xeon).", "r²SCAN+rVV10 search for saddles and their ends in our DFT code, with the learned potential PET-MAD choosing the steps (76 atoms): 2,501 s on 16 vCPUs (AMD EPYC).", "search for the lowest product with the learned potential PET-MAD and D3(BJ) (76 atoms): 119 s on 16 vCPUs (Intel Xeon).", "r²SCAN+rVV10 relaxation of a molecule in our DFT code, with the learned potential PET-MAD choosing the steps (2 atoms): 15 s on 8 vCPUs (AMD EPYC).", "r²SCAN+rVV10 single point of a molecule in our DFT code, with a search for lower electronic states (2 atoms): 29 s on 8 vCPUs (AMD EPYC).", "rev-vdW-DF2 single point in our DFT code, with a search for lower electronic states, 2 runs (74 to 76 atoms): 76 to 125 s each on 16 vCPUs (AMD EPYC, Intel Xeon).", "RPBE single point in our DFT code, with a search for lower electronic states, 2 runs (74 to 76 atoms): 68 to 125 s each on 16 vCPUs (AMD EPYC, AMD EPYC 9755).", "HSE06-D3(BJ) single point in our DFT code, with a search for lower electronic states, 2 runs (74 to 76 atoms): 24 to 28 s each on one H100.", "ωB97M-V single point in our DFT code, with a search for lower electronic states, 2 runs (74 to 76 atoms): 70 to 71 s each on one H100.", "rev-vdW-DF2 single point of a molecule in our DFT code, with a search for lower electronic states (2 atoms): 12 s on 8 vCPUs (Intel Xeon).", "RPBE single point of a molecule in our DFT code, with a search for lower electronic states (2 atoms): 5 s on 8 vCPUs (AMD EPYC).", "HSE06-D3(BJ) single point of a molecule in our DFT code, with a search for lower electronic states (2 atoms): 12 s on 8 vCPUs (Intel Xeon).", "ωB97M-V single point of a molecule in our DFT code, with a search for lower electronic states (2 atoms): 35 s on 8 vCPUs (Intel Xeon).", "rev-vdW-DF2 single points on 3 structures in our DFT code, with a search for lower electronic states (76 atoms): 210 s on 16 vCPUs (AMD EPYC).", "RPBE single points on 3 structures in our DFT code, with a search for lower electronic states (76 atoms): 194 s on 16 vCPUs (AMD EPYC).", "HSE06-D3(BJ) single points on 3 structures in our DFT code, with a search for lower electronic states (76 atoms): 72 s on one H100.", "ωB97M-V single points on 3 structures in our DFT code, with a search for lower electronic states (76 atoms): 218 s on one H100.", "r²SCAN+rVV10 force constants by finite differences in our DFT code, 4 runs (74 to 76 atoms): 446 to 1,155 s each on 16 vCPUs (AMD EPYC, Intel Xeon 6975P-C).", "r²SCAN+rVV10 force constants by finite differences in our DFT code (2 atoms): 26 s on 8 vCPUs (Intel Xeon)."]}